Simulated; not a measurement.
{"material": "amorphous SiO₂/largely crystalline HfO₂ with an oxide layer of 75% Sr and 25% Pr", "family": "dipole layers between amorphous silica and largely crystalline hafnia", "design": {"dopant": "Sr", "codopant": "Pr", "share": 25}, "added_cations_1e14_per_cm2": {"Pr": 1.81, "Sr": 5.44}, "method": "Learned potentials made this structure. NEP89 quenched the two films, and PET-MAD relaxed them, and then, with every mass set to 25 u, melted the middle of the stack at 5000 K, held it at 3200 K for 4.5 ps, cooled it to 1400 K in 9 ps and then to 100 K, and relaxed it. r²SCAN in our DFT code at 500 eV (PAW, Γ point, dipole correction) then relaxed it for up to 12 steps, towards 0.12 eV/Å. Atoms tagged 0 stayed where the potentials put them, and those tagged 2 moved as one body. The undoped stacks' and crystalline oxides' values were calculated beforehand in our DFT code, with the same PAW files. A threshold shift is the vacuum step of a blank, which is the same stack with a layer of HfO₂, less this stack's. The learned potential is poor for open 4f shells, so it melted La in place of Pr, and only the DFT relaxation tells the two apart. There Pr is trivalent, with its 4f electrons held in the core, so their levels are left out of the gap.", "check_against_measurements": "This method missed its check: for six elements, differences between mean shifts were 0.32 V off, where 0.25 was allowed and predicting no change gives 0.44. That supports a large change's direction, and not its size. The other quantities are unchecked. No measured shift was compared for Pr. Measured with Sr alone, in other stacks: the most negative of five caps of unknown dose (Kirsch et al., Applied Physics Letters, 2008), whose shifts were 0.25 to 0.6 V in size (Sivasubramani et al., VLSI Symposium 2007).", "limits": "There is no silicon channel, gate metal or fixed charge, and the layer was put at the interface by hand. The potentials have no explicit long-range electrostatics. PET-MAD's energies favour large dipoles more than r²SCAN's do, so it probably exaggerates differences between layers. The slab's free faces can set its gap. The melt's height is fixed by an assumed volume for each oxide, which the added thickness mostly repeats.", "note": "This is one small glass. Its step scatters from glass to glass by 0.6 to 1.2 V, depending on the layer, so only the mean of many is a prediction. A state's shares are as our DFT code divides it among the atoms, and another division would give other shares.", "caution": "Some of these results are doubtful; see the notes after them.", "zero_of_the_shifts": "The blank only adds HfO₂ to HfO₂, which should shift nothing, yet its vacuum step lies 0.26 ± 0.05 V from that of the stack with no layer, for an unknown cause. So the zero of these shifts is unsure by about that much, and those from the blank were mostly more negative than the measured ones.", "threshold_shift_of_all_cells_V": {"mean": -0.888, "standard_error": 0.077, "cells": 127, "mean_from_the_stack_with_no_layer": -0.621}, "r2SCAN": {"vacuum_step_hafnia_less_silica_eV": 1.874, "slab_gap_eV": 2.208, "highest_filled_state_shares": {"O": 0.95, "Si": 0.0, "Hf": 0.04, "Sr": 0.0, "Pr": 0.01}, "lowest_empty_state_shares": {"O": 0.69, "Si": 0.28, "Hf": 0.0, "Sr": 0.02, "Pr": 0.0}, "threshold_shift_V": -3.729, "largest_force_left_eV_per_angstrom": 0.08, "dopants": {"Pr": {"effective_coordination_number": 5.56, "oxygen_bond_angstrom": 2.4, "share_of_its_oxygens_on_Si": 0.33, "share_of_its_oxygens_on_Hf": 0.67}, "Sr": {"effective_coordination_number": 5.53, "oxygen_bond_angstrom": 2.529, "share_of_its_oxygens_on_Si": 0.63, "share_of_its_oxygens_on_Hf": 0.37}}, "Si_O_Si_bridges": 43, "oxygens_on_one_Si": 10, "O_O_bonds": 0}, "structure_from_the_learned_potentials": {"cell_angstrom": [10.5, 10.5, 29.0], "elements": "O O O O O O O O O O Si O O Si O Si O Si Si Si O O Si O Si Si O O O O O O O O O Si Si Si Si O O O O Si Si Si Si O O O O O O Si O Si Si Si O Si Si O O O Si O O O O O O O Hf O O Hf O O O Hf Hf O Hf O Hf Hf Hf Hf O Hf O O Hf O O O Hf Hf Hf O O O O O O O O O O O O Hf Hf O Hf Hf O O O Hf O O Hf O O O O O Hf O O O O O O Hf O O Hf O O O O Hf Sr Sr O O O Sr O O Pr Sr O Pr Sr O O Sr O", "tags": "00000010100110011001011100111000000101111111001101010010101110101011111111121122221111221121212211222221111222121122121111112121212212212211222211111111111111111", "positions_angstrom": [[5.554, 1.892, 6.121], [6.562, 4.452, 5.613], [10.26, 9.547, 7.559], [0.335, 1.472, 8.677], [4.855, 10.169, 7.486], [3.696, 0.195, 5.145], [8.348, 4.907, 11.626], [0.95, 10.071, 5.232], [0.234, 7.152, 9.964], [6.982, 8.707, 7.587], [5.445, 3.518, 6.416], [0.917, 8.112, 12.24], [5.111, 2.72, 14.415], [2.313, 3.588, 6.049], [0.058, 5.784, 7.824], [3.548, 7.193, 9.636], [4.73, 9.92, 15.228], [0.138, 5.9, 6.21], [1.889, 1.726, 8.281], [5.159, 7.534, 12.379], [4.656, 7.613, 8.391], [2.579, 8.411, 10.015], [4.286, 8.371, 15.202], [8.005, 3.669, 9.374], [2.177, 0.62, 5.605], [10.296, 10.442, 8.887], [5.896, 3.874, 12.174], [1.875, 0.796, 12.128], [9.185, 2.405, 11.191], [8.821, 9.131, 5.528], [3.919, 3.954, 5.958], [5.776, 3.847, 8.005], [0.394, 7.495, 5.86], [2.238, 0.575, 7.214], [6.264, 9.827, 5.345], [5.852, 10.125, 11.232], [7.304, 8.705, 5.973], [3.055, 1.29, 11.264], [0.777, 5.812, 9.274], [0.73, 4.348, 12.715], [8.82, 0.264, 9.571], [6.242, 5.368, 10.108], [4.417, 7.014, 11.016], [4.536, 3.424, 13.127], [7.601, 5.665, 6.056], [6.919, 4.729, 8.81], [8.643, 0.79, 11.125], [4.382, 0.297, 11.234], [7.612, 5.646, 7.678], [2.473, 5.945, 9.258], [9.173, 5.46, 5.609], [9.276, 0.119, 12.361], [2.057, 3.175, 7.597], [10.387, 9.056, 6.016], [0.588, 9.771, 10.08], [5.102, 0.3, 6.002], [6.72, 5.166, 11.688], [5.566, 8.991, 8.351], [1.611, 5.954, 14.546], [1.06, 8.36, 10.702], [9.164, 3.887, 10.564], [7.103, 7.134, 5.519], [6.365, 6.428, 12.606], [1.957, 2.213, 5.183], [1.878, 4.518, 13.85], [1.336, 4.87, 5.699], [5.995, 9.513, 9.766], [6.021, 8.922, 12.244], [3.523, 4.652, 13.368], [0.04, 4.515, 10.001], [2.861, 1.66, 9.629], [6.936, 0.853, 11.273], [6.751, 2.963, 19.301], [1.297, 6.994, 20.274], [10.224, 3.326, 18.303], [1.392, 7.234, 22.322], [7.354, 6.092, 17.456], [8.444, 7.171, 20.268], [8.391, 5.869, 23.798], [10.142, 4.57, 23.427], [4.894, 1.985, 22.325], [4.894, 5.866, 23.795], [10.147, 8.095, 19.553], [8.397, 1.919, 20.223], [0.12, 4.458, 19.872], [8.815, 4.575, 17.398], [6.64, 9.818, 23.424], [6.644, 4.573, 23.425], [2.945, 8.167, 18.725], [6.715, 9.969, 19.77], [6.64, 8.346, 22.033], [1.209, 2.126, 20.219], [1.391, 1.984, 22.327], [4.881, 9.674, 20.3], [1.39, 8.674, 23.848], [8.389, 0.616, 23.802], [2.971, 9.766, 19.824], [10.093, 0.856, 19.644], [10.139, 9.82, 23.425], [3.142, 3.095, 22.041], [10.142, 3.096, 22.039], [8.388, 8.675, 23.844], [4.895, 3.426, 23.852], [8.804, 9.72, 19.78], [2.857, 0.803, 18.629], [5.518, 4.625, 19.088], [8.11, 4.526, 19.592], [4.888, 0.616, 23.797], [10.142, 8.345, 22.035], [3.141, 8.347, 22.035], [4.94, 2.289, 20.255], [8.391, 7.234, 22.32], [3.172, 6.332, 19.516], [10.192, 5.905, 18.551], [4.89, 7.234, 22.321], [3.143, 4.57, 23.427], [3.919, 2.796, 17.459], [1.392, 5.865, 23.796], [4.96, 6.93, 20.239], [6.764, 6.226, 19.528], [4.156, 7.834, 13.578], [2.113, 4.442, 19.652], [9.587, 9.821, 16.314], [9.631, 5.004, 15.726], [8.392, 3.427, 23.852], [10.35, 8.457, 17.607], [10.139, 5.817, 21.84], [6.693, 8.309, 18.547], [8.392, 1.983, 22.327], [6.419, 0.972, 18.56], [1.391, 3.423, 23.855], [3.134, 0.568, 21.841], [0.889, 9.719, 19.968], [3.142, 5.819, 21.841], [10.137, 0.567, 21.842], [3.261, 2.672, 19.309], [4.891, 8.674, 23.848], [6.639, 0.568, 21.841], [7.183, 7.972, 16.598], [3.145, 5.76, 17.626], [1.388, 0.615, 23.799], [6.643, 5.818, 21.838], [6.644, 3.096, 22.038], [3.14, 9.821, 23.426], [1.427, 1.965, 16.726], [5.027, 4.793, 16.593], [5.448, 7.378, 15.779], [10.051, 0.705, 17.684], [1.83, 3.183, 14.766], [5.491, 2.417, 10.045], [7.56, 10.022, 16.407], [0.343, 0.221, 15.096], [1.304, 6.668, 16.679], [1.944, 9.499, 13.782], [8.859, 7.957, 15.469], [5.713, 1.206, 16.346], [0.109, 2.005, 13.343], [2.78, 8.257, 15.708], [3.816, 2.621, 11.838], [9.873, 6.316, 13.617], [7.197, 3.22, 17.286]]}, "structure_after_r2SCAN": {"cell_angstrom": [10.5, 10.5, 29.0], "elements": "O O O O O O O O O O Si O O Si O Si O Si Si Si O O Si O Si Si O O O O O O O O O Si Si Si Si O O O O Si Si Si Si O O O O O O Si O Si Si Si O Si Si O O O Si O O O O O O O Hf O O Hf O O O Hf Hf O Hf O Hf Hf Hf Hf O Hf O O Hf O O O Hf Hf Hf O O O O O O O O O O O O Hf Hf O Hf Hf O O O Hf O O Hf O O O O O Hf O O O O O O Hf O O Hf O O O O Hf Sr Sr O O O Sr O O Pr Sr O Pr Sr O O Sr O", "tags": "00000010100110011001011100111000000101111111001101010010101110101011111111121122221111221121212211222221111222121122121111112121212212212211222211111111111111111", "positions_angstrom": [[5.554, 1.892, 6.121], [6.562, 4.452, 5.613], [10.26, 9.547, 7.559], [0.335, 1.472, 8.677], [4.855, 10.169, 7.486], [3.696, 0.195, 5.145], [8.407, 4.864, 11.582], [0.95, 10.071, 5.232], [0.274, 7.118, 9.994], [6.982, 8.707, 7.587], [5.445, 3.518, 6.416], [1.074, 8.127, 12.248], [5.291, 2.56, 14.395], [2.313, 3.588, 6.049], [0.058, 5.784, 7.824], [3.552, 7.163, 9.61], [4.902, 9.867, 14.884], [0.138, 5.9, 6.21], [1.889, 1.726, 8.281], [5.202, 7.448, 12.305], [4.656, 7.613, 8.391], [2.6, 8.395, 9.956], [4.482, 8.331, 15.039], [8.031, 3.664, 9.317], [2.177, 0.62, 5.605], [10.296, 10.442, 8.887], [5.98, 3.788, 12.164], [1.777, 0.873, 12.07], [9.185, 2.37, 11.147], [8.821, 9.131, 5.528], [3.919, 3.954, 5.958], [5.776, 3.847, 8.005], [0.394, 7.495, 5.86], [2.238, 0.575, 7.214], [6.264, 9.827, 5.345], [5.815, 10.112, 11.244], [7.304, 8.705, 5.973], [3.024, 1.305, 11.279], [0.796, 5.789, 9.281], [0.952, 4.256, 12.691], [8.82, 0.244, 9.567], [6.268, 5.326, 10.122], [4.44, 6.937, 10.953], [4.651, 3.308, 13.17], [7.601, 5.665, 6.056], [6.919, 4.729, 8.81], [8.628, 0.768, 11.133], [4.329, 0.25, 11.259], [7.612, 5.646, 7.678], [2.485, 5.916, 9.215], [9.173, 5.46, 5.609], [9.226, 0.101, 12.383], [2.057, 3.175, 7.597], [10.387, 9.056, 6.016], [0.597, 9.732, 10.045], [5.102, 0.3, 6.002], [6.784, 5.092, 11.695], [5.566, 8.991, 8.351], [1.649, 5.621, 14.773], [1.11, 8.349, 10.707], [9.189, 3.841, 10.518], [7.103, 7.134, 5.519], [6.416, 6.37, 12.567], [1.957, 2.213, 5.183], [2.034, 4.314, 13.896], [1.336, 4.87, 5.699], [5.963, 9.571, 9.742], [6.042, 8.843, 12.157], [3.685, 4.558, 13.476], [0.07, 4.47, 9.964], [2.881, 1.674, 9.611], [6.911, 0.833, 11.265], [7.062, 2.529, 19.221], [1.448, 6.358, 20.066], [10.561, 3.179, 18.029], [1.686, 6.735, 22.198], [7.532, 5.667, 17.24], [8.791, 6.648, 20.141], [8.686, 5.369, 23.674], [10.436, 4.07, 23.303], [5.188, 1.486, 22.201], [5.188, 5.366, 23.67], [10.38, 7.722, 19.389], [8.691, 1.464, 20.102], [0.306, 4.461, 19.592], [9.006, 4.13, 17.083], [6.934, 9.319, 23.3], [6.939, 4.073, 23.301], [3.158, 7.677, 18.701], [6.988, 9.576, 19.706], [6.935, 7.846, 21.908], [1.609, 1.482, 20.067], [1.685, 1.484, 22.202], [5.165, 9.188, 20.17], [1.685, 8.175, 23.723], [8.684, 0.117, 23.677], [3.26, 9.36, 19.715], [10.401, 0.404, 19.591], [10.434, 9.32, 23.301], [3.437, 2.596, 21.916], [10.436, 2.596, 21.915], [8.683, 8.176, 23.72], [5.19, 2.926, 23.727], [9.075, 9.271, 19.686], [3.254, 0.312, 18.422], [5.847, 4.188, 19.004], [8.473, 4.121, 19.384], [5.183, 0.117, 23.673], [10.436, 7.846, 21.911], [3.436, 7.847, 21.911], [5.22, 1.855, 20.139], [8.686, 6.734, 22.196], [3.479, 5.805, 19.455], [10.38, 5.731, 18.121], [5.185, 6.735, 22.196], [3.437, 4.07, 23.303], [4.184, 2.417, 17.371], [1.687, 5.365, 23.671], [5.259, 6.468, 20.117], [7.064, 5.801, 19.383], [4.188, 7.692, 13.49], [2.339, 3.954, 19.498], [9.745, 9.588, 16.261], [9.388, 4.051, 15.188], [8.687, 2.927, 23.727], [10.667, 8.292, 17.486], [10.433, 5.317, 21.715], [7.036, 7.874, 18.487], [8.686, 1.484, 22.202], [6.687, 0.564, 18.482], [1.686, 2.924, 23.73], [3.429, 0.068, 21.716], [1.186, 9.221, 19.877], [3.436, 5.319, 21.716], [10.432, 0.068, 21.717], [3.509, 2.2, 19.232], [5.186, 8.174, 23.724], [6.933, 0.068, 21.716], [7.394, 7.631, 16.517], [3.502, 5.368, 17.548], [1.683, 0.116, 23.675], [6.938, 5.318, 21.713], [6.939, 2.597, 21.913], [3.435, 9.322, 23.301], [1.616, 1.748, 16.695], [5.321, 4.401, 16.504], [5.619, 7.339, 15.641], [10.218, 0.452, 17.63], [2.018, 2.886, 14.651], [5.478, 2.404, 10.063], [7.71, 9.676, 16.311], [0.4, 0.082, 15.028], [1.844, 6.713, 16.771], [2.11, 9.616, 13.735], [9.09, 7.611, 15.446], [5.877, 0.927, 16.319], [-0.083, 2.08, 13.55], [3.001, 8.31, 15.635], [3.878, 2.58, 11.858], [10.001, 6.045, 13.747], [7.426, 2.786, 17.18]]}, "notes_on_the_results": {"known_limit": "Where our DFT code holds a lanthanide's 4f shell in the core, it uses pslibrary's PAW files with an added f projector. That projector was set by agreement with VASP, so a repeat in VASP isn't wholly independent. "}, "run_times": ["melt and quench of 2 cells with the learned potential PET-MAD, 64 runs (161 atoms): 2,069 to 5,123 s each on 4 vCPUs (AMD EPYC, Intel Xeon).", "r²SCAN relaxation in our DFT code, 127 runs (161 atoms): 134 to 1,292 s each on 16 vCPUs (AMD EPYC, Intel Xeon).", "HSE06 single point in our DFT code, 4 runs (161 atoms): 418 to 782 s each on 16 vCPUs (AMD EPYC, Intel Xeon)."]}